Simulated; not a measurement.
{"material": "I4/mmm Mn₃Ga(112) on Pnma FeB(001)", "family": "joints between two conductors", "design": {"substrate": "FeB", "film": "Mn3Ga", "fit": 1}, "method": "One abrupt interface between two stoichiometric slabs in vacuum, at 0 K, with the film strained to the substrate. Indices are on the axes of each space group's standard setting. Each crystal was relaxed beforehand in r²SCAN+rVV10 in VASP. The learned potential PET-MAD ranked its faces and endings, and with D3 chose the arrangement, and but for magnetic metals and some other magnets set the film's thinning and inner displacements and each slab's far face, which DFT holds as they are. r²SCAN+rVV10 in our DFT code (PAW, 480 eV, dipole correction) relaxed up to 6 Å on each side of the interface, and the same atoms of each slab alone, for up to three pairs of endings. The values are those of the pair with the highest work of separation less the cost of its two cuts, which is the potential's less what the bare slabs gain in DFT.", "check_against_measurements": {"summary": "The works were compared with published values for 30 pairs. The 6 pairs of solid elements, whose values rest on estimated surface energies, were 0.27 J/m² off (root mean square), but the 24 of a metal on a carbide, nitride or boride, mostly measured as liquid drops and then raised by 28% (the median by which the solid metals' calculated surface energies exceed their liquids' measured surface tensions), were 1.3 J/m² too high on average, and their differences hardly beat predicting none (1.15 against 1.26 J/m²). The work functions of 41 faces, nearly all of elements, were 0.31 eV off, and 0.11 eV too low on average. Works between other compounds, and the distance, are unchecked. About a fifth of the library was added after this comparison: most of its magnets, ordered alloys and semimetals, every crystal of over 24 atoms, and those with Pr, Nd or a noble gas.", "properties": {"work of separation": {"bar": "missed, with an error in a change of 1.18 J/m², against a bar of 0.45 and 1.44 for predicting no change", "least_change_taken_as_resolved": "1.45 J/m²"}, "contact potential": {"bar": "missed, with an error in a change of 0.41 eV, against a bar of 0.30 and 0.82 for predicting no change", "least_change_taken_as_resolved": "0.45 eV"}}}, "warnings": ["r²SCAN often makes a magnetic metal's moments too large, as it may FeB's.", "r²SCAN often makes a magnetic metal's moments too large, as it may Mn₃Ga's.", "Only one relative direction of the two magnets' spins was tried, with their net moments parallel.", "Nothing tests how far the two crystals would react in time, or whether this interface could be grown. Other faces, endings or oxygen contents can give very different values."], "substrate": {"formula": "FeB", "space_group": "Pnma", "lattice_lengths_A": [5.477, 2.916, 4.067], "face": "(001)", "cells_in_the_ending": 1, "outer_planes_before_relaxing": "FeB, FeB at 1.1 Å, FeB at 2.0 Å", "on_the_relaxed_bare_face": "each element's outermost atom lies at a depth of 0.0 Å for Fe and 0.0 Å for B", "bare_work_function_eV": 4.71}, "film": {"formula": "Mn3Ga", "space_group": "I4/mmm", "lattice_lengths_A": [3.802, 3.802, 7.279], "face": "(112)", "cells_in_the_ending": 1, "outer_planes_before_relaxing": "Mn₃Ga, Mn₃Ga at 2.2 Å", "on_the_relaxed_bare_face": "each element's outermost atom lies at a depth of 0.0 Å for Ga and 0.0 Å for Mn", "note": "The lattice lengths are the unstrained crystal's, and the bare levels the strained film's.", "bare_work_function_eV": 4.67}, "fit": "2 cells of Mn₃Ga(112) on 3 of FeB(001), with [1-10] along [100], in 47.9 Å² and 120 atoms; the film is strained by +1.8% and −3.4% in the plane and +0.8% along its normal", "values": {"work_of_separation_J_per_m2": 3.69, "shortest_distance_across_A": 2.04, "contact_potential_eV": -0.03}, "standard_errors": {}, "definitions": {"work_of_separation_J_per_m2": "The energy to part the interface into two relaxed slabs, with the film still strained.", "shortest_distance_across_A": "The shortest distance between an atom of the substrate and one of the film.", "contact_potential_eV": "The film's work function less the substrate's, on the bare faces that join."}, "search": ["the learned potential PET-MAD, with D3's dispersion, relaxed 32 placings of 2 pairs of endings, and has a work of separation of 5.19 J/m² for this one", "FeB ends, before relaxing and in one cell of its face, in FeB, FeB at 1.1 Å, FeB at 2.0 Å", "Mn₃Ga ends, before relaxing and in one cell of its face, in Mn₃Ga, Mn₃Ga at 2.2 Å", "the potential has no spin, and was given Cr in place of Fe and V in place of Mn", "in the search, magnetic FeB kept its bulk's structure throughout", "in the search, magnetic Mn₃Ga kept its bulk's structure throughout"], "other_endings": ["in the same DFT with FeB ending in FeB, FeB at 1.0 Å, FeB at 2.0 Å, FeB at 3.0 Å, which ranks 0.34 J/m² behind: contact potential +0.00 eV and work of separation 3.45 J/m², with a bare work function of 4.68 eV for FeB and Mn–B nearest across (its joined cell's furthest atom, of Mn, moved 0.55 Å)"], "bonding": "shortest distance across 2.04 Å (Mn–B, the film's atom first); contacts within 1.17 times their covalent radii and 0.7 Å of both atoms' shortest: Mn–B 18.8 per nm² at 2.04–2.45 Å, Mn–Fe 16.7 per nm² at 2.37–2.82 Å, Ga–Fe 6.3 per nm² at 2.39–2.57 Å", "magnetism": ["bulk FeB is ferromagnetic, with 2.2 µB on Fe and 2.0 µB for each formula unit, which came lowest from 10 collinear starts in VASP's r²SCAN before it was relaxed, by 5 meV for each magnetic atom; longer and non-collinear orders weren't tried, and the real crystal's may differ", "in our DFT code's spheres, which differ from VASP's, its magnetic atoms nearest the interface have 1.8 to 2.3 µB on Fe, against 2.2 to 2.4 µB on Fe at the bare face; inside the slab they have 2.1 µB on Fe", "bulk Mn₃Ga is ferrimagnetic, with 3.7 µB on Mn (opposed) and 2.9 µB on Mn and 2.0 µB for each formula unit, which came lowest from 10 collinear starts in VASP's r²SCAN before it was relaxed, by 82 meV for each magnetic atom; longer and non-collinear orders weren't tried, and the real crystal's may differ", "in our DFT code's spheres, which differ from VASP's, its magnetic atoms nearest the interface have 2.9 to 3.4 µB on Mn, against 3.7 µB on Mn at the bare face; inside the slab they have 2.8 to 3.6 µB on Mn", "with spins started as in the bulk, the joined cell has 104.7 µB, and its parts 108.3"], "moments_of_the_structures_atoms_bohr_magnetons": [-0.2, 2.6, 2.22, -0.06, -0.05, 2.19, 2.11, -0.06, -0.05, 2.08, 2.07, -0.05, -0.06, 2.13, 2.12, -0.06, -0.05, 1.94, 1.66, -0.05, -0.07, 2.01, 1.78, -0.04, -0.2, 2.59, 2.23, -0.06, -0.05, 2.18, 2.11, -0.06, -0.05, 2.08, 2.09, -0.05, -0.05, 2.13, 2.11, -0.05, -0.05, 2.05, 2.24, -0.05, -0.06, 2.02, 1.77, -0.14, -0.2, 2.6, 2.23, -0.06, -0.05, 2.19, 2.11, -0.06, -0.05, 2.08, 2.09, -0.05, -0.05, 2.12, 2.14, -0.05, -0.05, 2.05, 2.26, -0.05, -0.06, 2.32, 2.1, -0.15, -3.71, 3.68, 3.68, -0.08, -3.53, 2.83, 2.88, -0.08, -3.52, 2.8, 2.84, -0.08, -3.56, 2.73, 2.83, -0.08, -3.55, 2.8, 3.34, -0.07, -3.1, 3.35, 2.89, -0.05, -3.71, 3.68, 3.68, -0.08, -3.52, 2.85, 2.85, -0.08, -3.55, 2.85, 2.88, -0.09, -3.45, 2.9, 2.94, -0.08, -3.64, 2.55, 3.0, -0.08, -3.23, 3.42, 2.92, -0.07], "structure": {"cell_A": [[0.0, 5.477, 0.0], [-8.747, 0.0, 0.0], [0.0, 0.0, 38.4]], "symbols": "B Fe Fe B B Fe Fe B B Fe Fe B B Fe Fe B B Fe Fe B B Fe Fe B B Fe Fe B B Fe Fe B B Fe Fe B B Fe Fe B B Fe Fe B B Fe Fe B B Fe Fe B B Fe Fe B B Fe Fe B B Fe Fe B B Fe Fe B B Fe Fe B Mn Mn Mn Ga Mn Mn Mn Ga Mn Mn Mn Ga Mn Mn Mn Ga Mn Mn Mn Ga Mn Mn Mn Ga Mn Mn Mn Ga Mn Mn Mn Ga Mn Mn Mn Ga Mn Mn Mn Ga Mn Mn Mn Ga Mn Mn Mn Ga", "substrate_atoms": 72, "positions_from_the_learned_potential_A": [[-5.1, 2.54, 7.13], [-3.64, 0.98, 7.15], [-3.64, 3.72, 8.22], [-5.1, 5.28, 8.23], [-3.64, 0.2, 9.17], [-5.1, 1.76, 9.18], [-5.1, 4.5, 10.25], [-3.64, 2.93, 10.27], [-5.1, 2.54, 11.2], [-3.64, 0.98, 11.22], [-3.64, 3.72, 12.28], [-5.1, 5.28, 12.3], [-3.64, 0.2, 13.23], [-5.1, 1.76, 13.25], [-5.1, 4.5, 14.32], [-3.64, 2.93, 14.34], [-5.1, 2.54, 15.27], [-3.64, 0.98, 15.29], [-3.64, 3.72, 16.35], [-5.1, 5.28, 16.37], [-3.64, 0.2, 17.3], [-5.1, 1.76, 17.32], [-5.1, 4.5, 18.38], [-3.64, 2.93, 18.4], [-2.19, 2.54, 7.13], [-0.73, 0.98, 7.15], [-0.73, 3.72, 8.22], [-2.19, 5.28, 8.23], [-0.73, 0.2, 9.17], [-2.19, 1.76, 9.18], [-2.19, 4.5, 10.25], [-0.73, 2.93, 10.27], [-2.19, 2.54, 11.2], [-0.73, 0.98, 11.22], [-0.73, 3.72, 12.28], [-2.19, 5.28, 12.3], [-0.73, 0.2, 13.23], [-2.19, 1.76, 13.25], [-2.19, 4.5, 14.32], [-0.73, 2.93, 14.34], [-2.19, 2.54, 15.27], [-0.73, 0.98, 15.29], [-0.73, 3.72, 16.35], [-2.19, 5.28, 16.37], [-0.73, 0.2, 17.3], [-2.19, 1.76, 17.32], [-2.19, 4.5, 18.38], [-0.73, 2.93, 18.4], [-8.02, 2.54, 7.13], [-6.56, 0.98, 7.15], [-6.56, 3.72, 8.22], [-8.02, 5.28, 8.23], [-6.56, 0.2, 9.17], [-8.02, 1.76, 9.18], [-8.02, 4.5, 10.25], [-6.56, 2.93, 10.27], [-8.02, 2.54, 11.2], [-6.56, 0.98, 11.22], [-6.56, 3.72, 12.28], [-8.02, 5.28, 12.3], [-6.56, 0.2, 13.23], [-8.02, 1.76, 13.25], [-8.02, 4.5, 14.32], [-6.56, 2.93, 14.34], [-8.02, 2.54, 15.27], [-6.56, 0.98, 15.29], [-6.56, 3.72, 16.35], [-8.02, 5.28, 16.37], [-6.56, 0.2, 17.3], [-8.02, 1.76, 17.32], [-8.02, 4.5, 18.38], [-6.56, 2.93, 18.4], [-4.69, 0.11, 31.27], [-6.88, 4.22, 31.27], [-6.88, 1.48, 31.27], [-4.69, 2.85, 31.27], [-6.24, 2.85, 29.09], [-4.05, 1.48, 29.09], [-4.05, 4.22, 29.09], [-6.24, 0.11, 29.09], [-7.78, 0.11, 26.91], [-5.59, 4.22, 26.91], [-5.59, 1.48, 26.91], [-7.78, 2.85, 26.91], [-4.95, 2.85, 24.73], [-7.14, 1.48, 24.73], [-7.14, 4.22, 24.73], [-4.95, 0.11, 24.73], [-6.5, 0.11, 22.55], [-4.31, 4.22, 22.55], [-4.31, 1.48, 22.55], [-6.5, 2.85, 22.55], [-3.67, 2.85, 20.37], [-5.85, 1.48, 20.37], [-5.85, 4.22, 20.37], [-3.67, 0.11, 20.37], [-0.32, 0.11, 31.27], [-2.51, 4.22, 31.27], [-2.51, 1.48, 31.27], [-0.32, 2.85, 31.27], [-1.86, 2.85, 29.09], [-8.42, 1.48, 29.09], [-8.42, 4.22, 29.09], [-1.86, 0.11, 29.09], [-3.41, 0.11, 26.91], [-1.22, 4.22, 26.91], [-1.22, 1.48, 26.91], [-3.41, 2.85, 26.91], [-0.58, 2.85, 24.73], [-2.76, 1.48, 24.73], [-2.76, 4.22, 24.73], [-0.58, 0.11, 24.73], [-2.12, 0.11, 22.55], [-8.68, 4.22, 22.55], [-8.68, 1.48, 22.55], [-2.12, 2.85, 22.55], [-8.04, 2.85, 20.37], [-1.48, 1.48, 20.37], [-1.48, 4.22, 20.37], [-8.04, 0.11, 20.37]], "relaxed_positions_A": [[-5.1, 2.54, 7.13], [-3.64, 0.98, 7.15], [-3.64, 3.72, 8.22], [-5.1, 5.28, 8.23], [-3.64, 0.2, 9.17], [-5.1, 1.76, 9.18], [-5.1, 4.5, 10.25], [-3.64, 2.93, 10.27], [-5.1, 2.54, 11.2], [-3.64, 0.98, 11.22], [-3.64, 3.72, 12.28], [-5.1, 5.28, 12.3], [-3.64, 0.2, 13.23], [-5.1, 1.76, 13.25], [-5.13, 4.52, 14.3], [-3.65, 2.95, 14.3], [-5.11, 2.58, 15.27], [-3.65, 1.0, 15.25], [-3.66, 3.83, 16.22], [-5.13, 5.36, 16.36], [-3.66, 0.28, 17.25], [-5.11, 1.85, 17.33], [-5.08, 4.5, 18.26], [-3.66, 3.07, 18.05], [-2.19, 2.54, 7.13], [-0.73, 0.98, 7.15], [-0.73, 3.72, 8.22], [-2.19, 5.28, 8.23], [-0.73, 0.2, 9.17], [-2.19, 1.76, 9.18], [-2.19, 4.5, 10.25], [-0.73, 2.93, 10.27], [-2.19, 2.54, 11.2], [-0.73, 0.98, 11.22], [-0.73, 3.72, 12.28], [-2.19, 5.28, 12.3], [-0.73, 0.2, 13.23], [-2.19, 1.76, 13.25], [-2.17, 4.53, 14.3], [-0.73, 2.95, 14.34], [-2.2, 2.58, 15.27], [-0.72, 1.02, 15.3], [-0.72, 3.76, 16.35], [-2.19, 5.36, 16.36], [-0.76, 0.25, 17.35], [-2.21, 1.86, 17.32], [-2.26, 4.52, 18.26], [-0.79, 3.03, 18.48], [-8.02, 2.54, 7.13], [-6.56, 0.98, 7.15], [-6.56, 3.72, 8.22], [-8.02, 5.28, 8.23], [-6.56, 0.2, 9.17], [-8.02, 1.76, 9.18], [-8.02, 4.5, 10.25], [-6.56, 2.93, 10.27], [-8.02, 2.54, 11.2], [-6.56, 0.98, 11.22], [-6.56, 3.72, 12.28], [-8.02, 5.28, 12.3], [-6.56, 0.2, 13.23], [-8.02, 1.76, 13.25], [-8.02, 4.53, 14.34], [-6.57, 2.95, 14.34], [-8.03, 2.58, 15.27], [-6.59, 1.02, 15.3], [-6.6, 3.75, 16.36], [-8.03, 5.38, 16.43], [-6.56, 0.25, 17.35], [-8.04, 1.85, 17.48], [-8.03, 4.51, 18.38], [-6.54, 3.01, 18.49], [-4.56, -0.0, 31.18], [-6.75, 4.1, 31.18], [-6.75, 1.37, 31.18], [-4.56, 2.74, 31.18], [-6.11, 2.74, 29.0], [-3.92, 1.37, 29.0], [-3.92, 4.1, 29.0], [-6.11, -0.0, 29.0], [-7.65, -0.0, 26.82], [-5.46, 4.1, 26.82], [-5.46, 1.37, 26.82], [-7.65, 2.74, 26.82], [-4.87, 2.73, 24.64], [-7.05, 1.37, 24.68], [-7.05, 4.11, 24.68], [-4.86, 0.0, 24.63], [-6.45, -0.02, 22.5], [-4.28, 4.06, 22.46], [-4.29, 1.35, 22.35], [-6.5, 2.69, 22.52], [-3.71, 2.65, 20.05], [-6.06, 1.08, 19.55], [-5.99, 3.95, 20.42], [-3.71, -0.1, 20.2], [-0.19, -0.0, 31.18], [-2.37, 4.1, 31.18], [-2.37, 1.37, 31.18], [-0.19, 2.74, 31.18], [-1.73, 2.74, 29.0], [-8.29, 1.37, 29.0], [-8.29, 4.1, 29.0], [-1.73, -0.0, 29.0], [-3.28, -0.0, 26.82], [-1.09, 4.1, 26.82], [-1.09, 1.37, 26.82], [-3.28, 2.74, 26.82], [-0.51, 2.73, 24.68], [-2.68, 1.37, 24.63], [-2.69, 4.11, 24.63], [-0.5, -0.01, 24.66], [-2.08, -0.02, 22.37], [-8.66, 4.03, 22.59], [-8.68, 1.37, 22.54], [-2.11, 2.69, 22.45], [-8.06, 2.62, 20.19], [-1.35, 1.12, 19.56], [-1.41, 3.94, 20.4], [-8.11, -0.04, 20.59]], "largest_force_eV_per_A": 0.069}, "run_times": ["structure search with the learned potential PET-MAD and D3 (120 atoms): 108 s on 16 vCPUs (AMD EPYC).", "r²SCAN+rVV10 relaxation of a slab in our DFT code, 5 runs (48 to 120 atoms): 129 to 2,911 s each on 16 vCPUs (AMD EPYC, Intel Xeon).", "r²SCAN+rVV10 single point of a slab in our DFT code, 2 runs (120 atoms): 307 to 345 s each on 60 vCPUs (AMD EPYC, Intel Xeon).", "r²SCAN+rVV10 single point of a slab in our DFT code, 3 runs (48 to 72 atoms): 115 to 174 s each on 16 vCPUs (AMD EPYC, Intel Xeon)."]}